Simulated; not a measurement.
{"formula": "MgNiP2O7", "space_group": "P-1", "property": "refractive index and optical absorption", "method": {"name": "r²SCAN+U by independent particles, moved to HSE06's gap, without excitons, local fields, phonons or spin–orbit coupling", "program": "dft", "known_error": "We have no test on magnets, and in our tests on 54 other crystals with direct gaps over 1.2 eV, it missed the refractive index measured below the gap by 3% on average."}, "notes": ["In a magnet one shift for all transitions is crude, and those within an ion's own shell, which colour many such crystals, are missing.", "The onsets share the error of HSE06's gap. In our tests on 44 magnetic insulators of 3d metals, HSE06 missed the measured gap, mostly an edge of absorption, by 0.7 eV on average, and was usually too wide.", "The remaining notes are on the crystal's structure and ground state.", "In our tests on oxides of divalent Mn or Ni, the gap in r²SCAN with a U was mostly too narrow, by up to 1.8 eV.", "r²SCAN+U can choose the wrong magnetic order, or give one to a crystal that really has none."], "structure": {"cell": {"a": 5.445, "b": 6.357, "c": 7.289, "alpha": 82.38, "beta": 87.24, "gamma": 71.73}, "sites": [["Mg", "2i", 0.1711, 0.3433, 0.3471], ["Ni", "2i", 0.2419, 0.836, 0.7997], ["P", "2i", 0.2659, 0.8039, 0.3869], ["P", "2i", 0.3126, 0.3131, 0.9065], ["O", "2i", 0.1031, 0.649, 0.431], ["O", "2i", 0.1087, 0.0459, 0.3268], ["O", "2i", 0.1433, 0.5466, 0.8293], ["O", "2i", 0.2009, 0.1301, 0.8843], ["O", "2i", 0.3977, 0.31, 0.1039], ["O", "2i", 0.4236, 0.7215, 0.2087], ["O", "2i", 0.447, 0.7862, 0.5465]], "relaxed_in": "r²SCAN+U (U = 2.4 eV on Ni)", "starting_structure": "a calculated one from the Alexandria database"}, "values": {"refractive_index_at_long_wavelengths": 1.66, "electronic_permittivity": 2.76, "refractive_index_at_589_nm": 1.68, "refractive_index_at_589_nm_by_polarisation": {"at 36° from c": 1.65, "at 52° from a": 1.68, "at 26° from b": 1.69}, "birefringence_at_long_wavelengths": 0.037, "birefringence_at_589_nm": 0.04, "abbe_number": 67, "onset_of_direct_absorption_at_1_per_μm_eV": 5.15, "onset_above_band_gap_eV": 0.05, "onset_of_direct_absorption_at_10_per_μm_eV": 6.47, "direct_absorption_at_589_nm_per_μm": 0, "efficiency_of_an_ideal_solar_cell_0.5_μm_thick_by_direct_absorption_percent": 0.0}, "ground_state": {"method": "r²SCAN+U", "program": "dft", "energy_above_hull_meV_per_atom": 4, "magnetic_order": "antiferromagnetic"}, "notes_on_the_results": {"notes": ["Every transition is moved up by 1.26 eV, which makes the least direct gap 5.11 eV, as in HSE06. That is also its band gap, to within 0.02 eV.", "The transition across r²SCAN+U's least direct gap is forbidden or nearly so: its Kane energy 2|p|²/m is under 0.01 eV. No transition at that point up to 3.0 eV higher has a mean Kane energy of 1 eV.", "Some polarisation reaches 1 per μm at 5.11 eV, and at 5.58 eV all of them do, a spread of 0.47 eV. The first polarisation lies at 13° from b and the last nearly perpendicular to the bc plane, 87° apart.", "Up to 12 eV, the mean ε₂, smoothed by 0.1 eV, has a peak of 0.52 at 6.5 eV."]}, "run_times": {"this_property": ["HSE06 single point with band energies (44 atoms, 12 k-points, bands at 5 k-points, spin-polarised): 78 s on 16 vCPUs (AMD EPYC).", "r²SCAN+U single point with independent-particle optics (44 atoms, 90 k-points, 292 bands, k·p interpolation between the k-points, spin-polarised): 4.0 min on 16 vCPUs (AMD EPYC).", "r²SCAN+U single point with independent-particle optics (44 atoms, 90 k-points, 1 k-point for the optics, 89 empty bands, spin-polarised): 2.6 min on 16 vCPUs (AMD EPYC).", "Together these used 2.1 vCPU-hours."]}}